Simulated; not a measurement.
{"formula": "Y8Ge3SeS4", "space_group": "R-3m", "property": "relaxed structure and formation energy", "method": {"name": "r²SCAN", "program": "dft", "known_error": "On compounds other than oxides and halides in our tests, it missed measured formation enthalpies by 0.06 eV per atom and volumes by 1.6% on average. Its competing phases and elements may have used any of our builds. Put on one zero, their energies agreed within 0.13 meV per atom in nine of ten, but about one magnetic run in fifty ended in another state."}, "notes": ["A learned potential took the relaxation's first steps, and DFT finished it. No distortion of lower symmetry was looked for, except any that an order of spins or orbitals brings, so the crystal may be unstable against one.", "The hull is built from a list of measured and predicted phases of these elements, in the same method. Most of those were relaxed by a learned potential and then loosely by DFT, which in a few left the potential's cell as it was.", "In our tests the cohesive energies of 22 transition metals missed by 0.4 eV per atom on average, and a compound carries its elements' errors in proportion.", "The states at the Fermi level are averaged over about 0.1 eV.", "A label such as Y1 counts that element's sites, in the structure's order.", "The formation energy is relative to hcp Y (ferromagnetic in r²SCAN, unlike the real metal; the moments lower that metal by about 40 meV per Y atom), diamond Ge, trigonal Se and orthorhombic S₈.", "Our list of phases has no other structure of this formula, so none was compared."], "values": {"formation_energy_eV_per_atom": -1.849, "energy_above_hull_meV_per_atom": 20, "cohesive_energy_eV_per_atom": 5.53, "band_gap_eV": 0.0, "states_at_fermi_level_per_eV_per_atom": 0.22, "unenhanced_sommerfeld_coefficient_mJ_per_K2_per_mol_of_atoms": 0.51, "density_g_per_cm3": 5.05, "volume_Å3_per_atom": 23.34, "magnetic_order": "none", "dimensions_of_bonding": 3, "is_polar": false, "nearest_neighbours_Å": {"Y–S": 2.82, "Y–Ge": 2.83, "Y–Se": 2.9}, "neighbours": {"Y1": "3 Ge at 2.85 Å and 3 S at 2.87 Å", "Y2": "3 S (1 at 2.82 and 2 at 2.89 Å), 2 Ge at 2.83 Å and 1 Se at 2.90 Å [YS₃Se, with angles of 88, 89, 90 and 178°]", "Ge": "6 Y (4 at 2.83 and 2 at 2.85 Å) [octahedron]", "Se": "6 Y at 2.90 Å [SeY₆ octahedron]", "S1": "6 Y at 2.82 Å [SY₆ octahedron]", "S2": "6 Y (2 at 2.87 and 4 at 2.89 Å) [SY₆ octahedron]"}, "shortest_distances_of_other_pairs_Å": {"Y–Y": 3.96}, "lowest_mixture_of_other_formulas": [{"formula": "Y3GeS2", "space_group": "Immm", "share_of_atoms": 0.75, "formation_energy_eV_per_atom": -1.944, "structure_is_by_analogy": true}, {"formula": "Y2GeSe", "space_group": "I4_1/amd", "share_of_atoms": 0.25, "formation_energy_eV_per_atom": -1.643, "structure_is_by_analogy": true}], "energy_above_that_mixture_meV_per_atom": 20}, "structure": {"cell": {"a": 8.102, "c": 19.711}, "sites": [["Y", "6c", 0, 0, 0.249], ["Y", "18h", 0.1629, 0.8371, 0.0838], ["Ge", "9d", 0.5, 0, 0.5], ["Se", "3b", 0, 0, 0.5], ["S", "3a", 0, 0, 0], ["S", "9e", 0.5, 0, 0]], "relaxed_in": "r²SCAN", "before_relaxation": {"source": "a calculated one from the Alexandria database", "space_group": "R-3m", "cell": {"a": 8.107, "c": 19.749}, "sites": [["Y", "6c", 0, 0, 0.2498], ["Y", "18h", 0.1633, 0.8367, 0.0832], ["Ge", "9d", 0.5, 0, 0.5], ["Se", "3b", 0, 0, 0.5], ["S", "3a", 0, 0, 0], ["S", "9e", 0.5, 0, 0]]}}, "notes_on_the_results": {"notes": ["Through its 3 S, Y1 shares edges with 3 Y, and corners with 9 Y (Y–S–Y 89 to 180°). Through its 1 Se and 3 S, Y2 shares edges with 5 Y, and corners with 10 Y (Y–S/Se–Y 89 to 180°). That count leaves out Ge.", "No lower state came from starting with parallel spins."]}, "run_times": {"relaxation_and_ground_state": ["The learned potential PET-MAD, first guess at the structure, which DFT may not use (16 atoms): 16 s on 4 vCPUs (AMD EPYC).", "r²SCAN single point, 2 runs (16 atoms): 13 s (3×3×3 k-mesh, spin-polarised) and 14 s (108 k-points, light settings) on 4 vCPUs (AMD EPYC).", "r²SCAN single point, 3 runs (16 atoms): from 5 s (108 k-points, spin-polarised, light settings) to 18 s (676 k-points) on 16 vCPUs (AMD EPYC), summing to 31 s.", "r²SCAN relaxation (16 atoms, 5×5×5 k-mesh, 4 steps): 12 s on 16 vCPUs (AMD EPYC).", "r²SCAN single point with band energies (16 atoms, 5×5×5 k-mesh, bands at 65 k-points): 16 s on 16 vCPUs (AMD EPYC).", "Together these used 19 vCPU-minutes."]}}